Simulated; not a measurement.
{"formula": "MnTi(PO4)2", "space_group": "R3", "property": "band gap and magnetic moments under pressure", "method": {"name": "r²SCAN+U (U = 1.7 eV on Mn and 1.4 eV on Ti), from cells of slightly less and more volume with the shape and atoms relaxed, at 0 K", "program": "dft", "known_error": "In our tests of r²SCAN on nine mostly stiff crystals without moments, the gap's dE/d ln V was on average 1.0 eV from the measured one and its dE/dP 7 meV per GPa, though a soft crystal's error per GPa can be many times that, and those tests say nothing of a magnet's slopes."}, "notes": ["The remaining notes are on the crystal's structure and ground state.", "In our tests on oxides of divalent Mn or Ni, the gap in r²SCAN with a U was mostly too narrow, by up to 1.8 eV.", "r²SCAN+U can choose the wrong magnetic order, or give one to a crystal that really has none."], "caution": "Some of these results are doubtful; see the notes after them.", "values": {"gap_slope_with_pressure_meV_per_GPa": null, "gap_slope_with_log_volume_eV": null, "least_direct_gap_slope_with_log_volume_eV": null, "log_moment_slope_with_log_volume": 0.04, "hydrostatic_bulk_modulus_GPa": 120}, "structure": {"cell": {"a": 8.612, "c": 20.984}, "sites": [["Mn", "3a", 0, 0, 0], ["Mn", "3a", 0, 0, 0.142], ["Mn", "3a", 0, 0, 0.498], ["Ti", "3a", 0, 0, 0.349], ["Ti", "3a", 0, 0, 0.6437], ["Ti", "3a", 0, 0, 0.8526], ["P", "9b", 0.0351, 0.3673, 0.9118], ["P", "9b", 0.0454, 0.6735, 0.413], ["O", "9b", 0.0124, 0.2201, 0.1837], ["O", "9b", 0.0262, 0.1838, 0.919], ["O", "9b", 0.0192, 0.8382, 0.4186], ["O", "9b", 0.1458, 0.4789, 0.9704], ["O", "9b", 0.1456, 0.6717, 0.4739], ["O", "9b", 0.1691, 0.7027, 0.3562], ["O", "9b", 0.1638, 0.7, 0.7352], ["O", "9b", 0.1571, 0.4946, 0.2472]], "relaxed_in": "r²SCAN+U (U = 1.7 eV on Mn and 1.4 eV on Ti)", "starting_structure": "a calculated one from the Materials Project"}, "ground_state": {"method": "r²SCAN+U", "program": "dft", "energy_above_hull_meV_per_atom": 14, "band_gap_eV": 1.26, "magnetic_order": "ferrimagnetic", "kind_of_order_is_decided_in_this_method": false}, "notes_on_the_results": {"notes": ["With 2% less and more volume (steps of 0.02 in ln V), and the shape and atoms relaxed, in the same magnetic order, the pressure changes by +2.40 and −2.39 GPa, which is a bulk modulus of 120 GPa. Each 1% of volume changes a by 0.31% and c by 0.38%.", "The r²SCAN+U gap changes by +6 meV when squeezed and by +31 meV when stretched. Those make no single slope. The squeezed side alone gives a dE/d ln V of −0.29 eV and the stretched side 1.54, and neither counts as a result.", "The least direct gap changes by +3 meV when squeezed and by +32 meV when stretched. Those make no single slope. The squeezed side alone gives a dE/d ln V of −0.14 eV and the stretched side 1.59, and neither counts as a result.", "The integral of the spin density's size, which is 0.41 μB per atom, changes by −0.08% when squeezed and by +0.09% when stretched, so d ln m/d ln V is 0.04. The net moment doesn't change.", "The remaining notes are on the crystal's structure and ground state.", "The magnetic order is undecided, since the lowest states are too close to rank with confidence."]}, "run_times": {"this_property": ["r²SCAN+U relaxation in a fixed cell, 7 runs (36 atoms, 98 k-points, spin-polarised): from 70 s (4 steps) to 2.1 min (6 steps) on 16 vCPUs (AMD EPYC), summing to 12 min.", "r²SCAN+U single point with band energies, 3 runs (36 atoms, 98 k-points, bands at 31 k-points, spin-polarised): 50 to 53 s each on 16 vCPUs (AMD EPYC), summing to 2.6 min.", "Together these used 3.9 vCPU-hours."]}}